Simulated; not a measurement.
{"material": "amorphous SiO₂/largely crystalline HfO₂ with an oxide layer of 50% Al and 50% Lu", "family": "dipole layers between amorphous silica and largely crystalline hafnia", "design": {"dopant": "Al", "codopant": "Lu", "share": 50}, "added_cations_1e14_per_cm2": {"Al": 3.63, "Lu": 3.63}, "method": "Learned potentials made this structure. NEP89 quenched the two films, and PET-MAD relaxed them, and then, with every mass set to 25 u, melted the middle of the stack at 5000 K, held it at 3200 K for 4.5 ps, cooled it to 1400 K in 9 ps and then to 100 K, and relaxed it. r²SCAN at 500 eV (PAW, Γ point, dipole correction) then relaxed it for up to 12 steps, towards 0.12 eV/Å. Atoms tagged 0 stayed where the potentials put them, and those tagged 2 moved as one body. The undoped stacks' and crystalline oxides' values were calculated beforehand in the DFT code, with the same PAW files. A threshold shift is the vacuum step of a blank, which is the same stack with a layer of HfO₂, less this stack's.", "check_against_measurements": "This method missed its check: for six elements, differences between mean shifts were 0.32 V off, where 0.25 was allowed and predicting no change gives 0.44. That supports a large change's direction, and not its size. The other quantities are unchecked. Measured with Al alone, in other stacks: +40 mV for each 10¹⁴/cm² (Suarez-Segovia et al., IEEE Electron Device Letters), and +0.12 V for 0.56 nm of its oxide (Zheng et al., IEEE Transactions on Electron Devices, 2022). No measured shift was compared for Lu.", "limits": "There is no silicon channel, gate metal or fixed charge, and the layer was put at the interface by hand. The potentials have no explicit long-range electrostatics. PET-MAD's energies favour large dipoles more than r²SCAN's do, so it probably exaggerates differences between layers. The slab's free faces can set its gap. The melt's height is fixed by an assumed volume for each oxide, which the added thickness mostly repeats.", "note": "This is one small glass. Its step scatters from glass to glass by 0.6 to 1.2 V, depending on the layer, so only the mean of many is a prediction. A state's shares are as the DFT code divides it among the atoms, and another division would give other shares.", "zero_of_the_shifts": "The blank only adds HfO₂ to HfO₂, which should shift nothing, yet its vacuum step lies 0.26 ± 0.05 V from that of the stack with no layer, for an unknown cause. So the zero of these shifts is unsure by about that much, and those from the blank were mostly more negative than the measured ones. This layer's mean shift is negative from the blank and positive from the stack with no layer, so the calculation doesn't show which way it moves a threshold.", "threshold_shift_of_all_cells_V": {"mean": -0.135, "standard_error": 0.084, "cells": 128, "mean_from_the_stack_with_no_layer": 0.13}, "r2SCAN": {"vacuum_step_hafnia_less_silica_eV": -1.455, "slab_gap_eV": 4.264, "highest_filled_state_shares": {"O": 0.94, "Si": 0.01, "Hf": 0.02, "Al": 0.01, "Lu": 0.02}, "lowest_empty_state_shares": {"O": 0.4, "Si": 0.0, "Hf": 0.6, "Al": 0.0, "Lu": 0.0}, "threshold_shift_V": -0.222, "largest_force_left_eV_per_angstrom": 0.093, "dopants": {"Al": {"effective_coordination_number": 4.4, "oxygen_bond_angstrom": 1.804, "share_of_its_oxygens_on_Si": 0.24, "share_of_its_oxygens_on_Hf": 0.76}, "Lu": {"effective_coordination_number": 5.02, "oxygen_bond_angstrom": 2.2, "share_of_its_oxygens_on_Si": 0.28, "share_of_its_oxygens_on_Hf": 0.89}}, "Si_O_Si_bridges": 42, "oxygens_on_one_Si": 12, "O_O_bonds": 0}, "structure_from_the_learned_potentials": {"cell_angstrom": [10.5, 10.5, 29.0], "elements": "O O O O Si O O Si Si Si O O Si O O O O Si Si O O O O O Si Si O Si O O O O O Si Si Si O Si Si Si Si O O O O O O Si O O O O O O O O O O Si Si Si O O Si O O Si O O O Si O O O Hf O O Hf O O O Hf O O Hf O Hf Hf O O O O Hf Hf Hf O O O Hf Hf O O O O O O O Hf Hf Hf Hf O O Hf Hf O O O O Hf O O Hf Hf O Hf O Hf O O O Hf O O O O O O Hf O O O O O O O Al O Al O O Al Al O Lu O Lu Lu Lu O O O O O", "tags": "01001011111001110110111010011010100000000111001001101010000100000110111021211212122221222112111221122222221111111222111112112112121212122222121111111111111111111111", "positions_angstrom": [[6.782, 2.084, 7.608], [10.096, 6.57, 10.372], [2.41, 1.189, 8.406], [6.141, 0.869, 5.368], [2.854, 6.835, 12.665], [6.708, 7.78, 6.637], [4.0, 5.694, 12.823], [10.312, 2.31, 10.964], [9.652, 5.096, 9.735], [7.693, 7.012, 12.723], [2.147, 7.652, 17.028], [4.824, 8.987, 5.489], [7.979, 6.825, 7.055], [5.544, 1.215, 12.634], [4.912, 5.609, 10.317], [1.38, 6.259, 12.663], [10.348, 5.186, 8.29], [2.726, 2.112, 9.738], [8.568, 7.071, 9.962], [9.706, 1.882, 8.011], [1.309, 2.398, 10.418], [7.185, 7.917, 13.922], [8.046, 5.515, 9.812], [5.014, 4.557, 7.805], [4.963, 0.688, 11.192], [10.426, 5.354, 6.675], [1.465, 5.712, 6.223], [0.525, 3.716, 15.838], [2.211, 9.273, 9.446], [2.702, 5.34, 8.501], [9.698, 3.716, 10.486], [10.083, 3.88, 6.118], [10.097, 2.234, 12.533], [9.359, 0.531, 8.845], [7.016, 2.098, 5.995], [4.957, 0.007, 6.097], [5.346, 5.989, 5.547], [6.513, 0.741, 8.465], [1.21, 9.049, 8.129], [5.143, 7.518, 6.156], [9.977, 2.309, 6.464], [7.99, 7.811, 11.292], [1.91, 9.739, 12.067], [5.438, 3.649, 12.072], [9.336, 6.486, 6.179], [7.905, 10.429, 8.484], [3.519, 1.33, 10.886], [2.366, 6.455, 7.374], [0.948, 1.643, 6.129], [4.477, 9.628, 11.127], [6.03, 1.004, 9.992], [7.331, 5.355, 7.244], [3.082, 7.54, 11.225], [8.602, 1.874, 5.655], [3.657, 3.406, 9.584], [1.222, 7.476, 7.919], [6.362, 3.542, 5.595], [3.753, 7.246, 7.02], [2.174, 0.802, 6.809], [5.224, 5.222, 11.874], [5.979, 4.816, 6.525], [10.334, 9.829, 8.404], [5.356, 10.391, 7.694], [4.13, 4.898, 9.122], [1.809, 9.721, 6.781], [0.266, 0.42, 14.585], [5.809, 2.695, 13.352], [3.577, 0.885, 5.989], [9.528, 1.003, 10.37], [6.56, 5.921, 12.394], [2.903, 9.12, 10.912], [8.545, 7.534, 8.375], [7.573, 5.513, 21.805], [4.319, 6.684, 17.941], [2.322, 6.632, 22.102], [5.857, 4.041, 19.572], [9.414, 3.95, 19.584], [9.324, 1.381, 22.103], [7.471, 9.445, 19.043], [7.571, 8.039, 21.613], [5.582, 9.427, 16.562], [4.072, 4.049, 23.202], [4.063, 2.792, 21.619], [5.822, 8.005, 23.565], [2.321, 1.384, 22.103], [4.26, 4.062, 17.535], [5.824, 6.631, 22.097], [4.071, 9.298, 23.2], [2.324, 5.198, 23.632], [8.914, 6.076, 13.379], [9.084, 9.549, 16.642], [0.569, 8.039, 21.616], [9.244, 0.016, 18.392], [1.481, 9.5, 13.97], [4.033, 2.852, 19.342], [5.825, 5.197, 23.625], [0.57, 2.79, 21.62], [7.551, 1.311, 17.939], [5.808, 0.113, 18.219], [5.823, 1.381, 22.102], [9.323, 2.754, 23.573], [2.319, 8.006, 23.571], [5.822, 10.445, 23.628], [2.323, 10.447, 23.629], [4.071, 0.266, 21.809], [7.571, 2.789, 21.617], [5.776, 1.532, 19.866], [5.974, 5.371, 18.052], [7.599, 2.802, 19.378], [0.704, 2.83, 19.405], [4.068, 7.855, 19.58], [0.583, 4.157, 17.43], [4.808, 3.06, 14.595], [0.572, 9.294, 23.2], [7.573, 9.294, 23.198], [9.323, 10.444, 23.63], [0.496, 6.464, 18.346], [2.248, 7.082, 19.962], [5.866, 7.016, 20.023], [9.201, 1.623, 14.147], [9.248, 6.965, 20.009], [7.573, 0.264, 21.811], [2.403, 5.653, 17.68], [2.258, 1.098, 16.734], [9.321, 8.002, 23.568], [9.203, 5.508, 18.271], [2.348, 4.155, 19.275], [7.574, 4.047, 23.198], [9.186, 6.194, 16.348], [9.321, 5.196, 23.627], [3.179, 5.58, 15.805], [0.573, 4.046, 23.204], [2.351, 1.721, 19.991], [5.821, 2.757, 23.57], [3.98, 1.429, 17.74], [0.573, 0.263, 21.81], [0.574, 5.511, 21.811], [2.321, 2.756, 23.575], [9.324, 6.63, 22.098], [4.064, 8.041, 21.615], [9.328, 1.462, 19.933], [4.071, 5.515, 21.81], [7.767, 0.391, 14.254], [0.049, 9.066, 18.827], [7.672, 4.133, 17.703], [0.601, 1.284, 17.907], [7.552, 7.79, 19.732], [9.529, 3.068, 15.567], [4.466, 4.356, 15.714], [7.345, 3.039, 13.88], [6.003, 5.295, 15.94], [0.136, 6.298, 13.822], [0.496, 7.65, 19.757], [1.797, 2.692, 15.693], [7.984, 4.78, 15.149], [0.547, 4.981, 14.884], [3.845, 7.927, 15.891], [0.013, 7.926, 16.689], [7.383, 9.313, 15.383], [7.517, 6.699, 18.275], [4.332, 9.645, 19.1], [0.29, 7.962, 14.53], [3.068, 7.938, 13.896], [2.635, 9.988, 15.627]]}, "structure_after_r2SCAN": {"cell_angstrom": [10.5, 10.5, 29.0], "elements": "O O O O Si O O Si Si Si O O Si O O O O Si Si O O O O O Si Si O Si O O O O O Si Si Si O Si Si Si Si O O O O O O Si O O O O O O O O O O Si Si Si O O Si O O Si O O O Si O O O Hf O O Hf O O O Hf O O Hf O Hf Hf O O O O Hf Hf Hf O O O Hf Hf O O O O O O O Hf Hf Hf Hf O O Hf Hf O O O O Hf O O Hf Hf O Hf O Hf O O O Hf O O O O O O Hf O O O O O O O Al O Al O O Al Al O Lu O Lu Lu Lu O O O O O", "tags": "01001011111001110110111010011010100000000111001001101010000100000110111021211212122221222112111221122222221111111222111112112112121212122222121111111111111111111111", "positions_angstrom": [[6.782, 2.084, 7.608], [10.025, 6.568, 10.384], [2.41, 1.189, 8.406], [6.141, 0.869, 5.368], [2.772, 6.625, 12.511], [6.708, 7.78, 6.637], [3.949, 5.524, 12.729], [10.349, 2.299, 10.96], [9.655, 5.074, 9.734], [7.608, 6.783, 12.622], [1.889, 7.435, 16.826], [4.824, 8.987, 5.489], [7.979, 6.825, 7.055], [5.449, 0.962, 12.615], [4.967, 5.551, 10.31], [1.334, 5.966, 12.466], [10.348, 5.186, 8.29], [2.744, 2.095, 9.73], [8.496, 7.004, 9.926], [9.706, 1.882, 8.011], [1.335, 2.397, 10.413], [7.058, 7.596, 13.865], [8.036, 5.436, 9.752], [5.014, 4.557, 7.805], [4.93, 0.543, 11.126], [10.426, 5.354, 6.675], [1.465, 5.712, 6.223], [0.331, 3.592, 15.648], [2.235, 9.254, 9.398], [2.702, 5.34, 8.501], [9.738, 3.726, 10.544], [10.083, 3.88, 6.118], [10.197, 2.159, 12.538], [9.359, 0.531, 8.845], [7.016, 2.098, 5.995], [4.957, 0.007, 6.097], [5.346, 5.989, 5.547], [6.513, 0.741, 8.465], [1.21, 9.049, 8.129], [5.143, 7.518, 6.156], [9.977, 2.309, 6.464], [7.782, 7.661, 11.231], [1.899, 9.638, 11.985], [5.335, 3.414, 11.972], [9.336, 6.486, 6.179], [7.905, 10.429, 8.484], [3.52, 1.242, 10.832], [2.366, 6.455, 7.374], [0.948, 1.643, 6.129], [4.462, 9.486, 11.023], [6.03, 0.954, 9.995], [7.331, 5.355, 7.244], [3.012, 7.402, 11.108], [8.602, 1.874, 5.655], [3.656, 3.402, 9.59], [1.222, 7.476, 7.919], [6.362, 3.542, 5.595], [3.753, 7.246, 7.02], [2.174, 0.802, 6.809], [5.182, 5.0, 11.829], [5.979, 4.816, 6.525], [10.334, 9.829, 8.404], [5.356, 10.391, 7.694], [4.13, 4.898, 9.122], [1.809, 9.721, 6.781], [0.32, 0.322, 14.669], [5.682, 2.458, 13.263], [3.577, 0.885, 5.989], [9.534, 1.01, 10.369], [6.549, 5.573, 12.437], [2.89, 8.998, 10.849], [8.545, 7.534, 8.375], [7.269, 5.236, 21.539], [4.058, 6.438, 17.708], [2.017, 6.355, 21.835], [5.569, 3.761, 19.341], [9.129, 3.683, 19.347], [9.019, 1.103, 21.836], [7.181, 9.194, 18.782], [7.267, 7.762, 21.346], [5.377, 9.247, 16.258], [3.767, 3.771, 22.935], [3.759, 2.514, 21.352], [5.518, 7.727, 23.298], [2.017, 1.106, 21.837], [3.987, 3.819, 17.312], [5.52, 6.353, 21.83], [3.767, 9.02, 22.933], [2.02, 4.921, 23.365], [8.877, 5.89, 13.164], [8.835, 9.33, 16.351], [0.264, 7.761, 21.349], [8.947, -0.236, 18.136], [1.386, 9.305, 13.841], [3.731, 2.567, 19.066], [5.521, 4.919, 23.359], [0.266, 2.512, 21.354], [7.264, 1.061, 17.637], [5.507, -0.111, 17.928], [5.519, 1.104, 21.835], [9.018, 2.476, 23.307], [2.015, 7.728, 23.305], [5.518, 10.168, 23.362], [2.019, 10.17, 23.363], [3.767, -0.011, 21.543], [7.267, 2.511, 21.351], [5.486, 1.252, 19.595], [5.694, 5.107, 17.84], [7.309, 2.535, 19.112], [0.426, 2.587, 19.141], [3.77, 7.6, 19.327], [0.337, 3.926, 17.256], [4.638, 2.814, 14.455], [0.268, 9.017, 22.934], [7.268, 9.016, 22.932], [9.019, 10.166, 23.363], [0.203, 6.221, 18.097], [1.948, 6.814, 19.695], [5.566, 6.75, 19.768], [9.173, 1.439, 14.007], [8.954, 6.707, 19.753], [7.269, -0.013, 21.545], [2.124, 5.422, 17.448], [1.887, 0.876, 16.38], [9.017, 7.725, 23.301], [8.91, 5.258, 18.045], [2.086, 3.896, 19.052], [7.27, 3.77, 22.932], [8.903, 5.962, 16.13], [9.017, 4.919, 23.361], [2.957, 5.378, 15.598], [0.269, 3.768, 22.938], [2.04, 1.45, 19.734], [5.517, 2.479, 23.303], [3.631, 1.175, 17.462], [0.269, -0.015, 21.544], [0.27, 5.234, 21.545], [2.017, 2.478, 23.308], [9.02, 6.353, 21.832], [3.759, 7.764, 21.349], [9.01, 1.18, 19.673], [3.767, 5.238, 21.544], [7.923, 0.053, 13.749], [-0.265, 8.811, 18.577], [7.387, 3.88, 17.483], [0.292, 1.06, 17.627], [7.246, 7.544, 19.471], [9.344, 2.966, 15.354], [4.205, 4.129, 15.514], [7.216, 2.742, 13.789], [5.737, 5.078, 15.734], [0.073, 6.114, 13.604], [0.198, 7.395, 19.498], [1.622, 2.604, 15.478], [7.708, 4.642, 14.901], [0.431, 4.93, 14.81], [3.656, 7.715, 15.754], [-0.258, 7.671, 16.438], [7.17, 9.221, 15.06], [7.223, 6.444, 18.04], [4.078, 9.359, 18.798], [0.146, 7.792, 14.285], [2.905, 7.729, 13.734], [2.559, 9.721, 15.439]]}, "run_times": ["melt and quench of 2 cells with the learned potential PET-MAD, 64 runs (164 atoms): 1,995 to 9,779 s each on 4 vCPUs (AMD EPYC, Intel Xeon).", "r²SCAN relaxation, 128 runs (164 atoms): 112 to 1,323 s each on 16 vCPUs (AMD EPYC, Intel Xeon).", "HSE06 single point, 4 runs (164 atoms): 465 to 847 s each on 16 vCPUs (AMD EPYC, Intel Xeon)."]}